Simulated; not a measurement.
{"formula": "Si3N4", "space_group": "P6_3/m", "property": "point defect", "of": {"defect": "interstitial P"}, "method": {"name": "HSE06 supercell at one k-point, with the atoms relaxed from where r²SCAN left them after a search in PBEsol, and corrected for its size, with r²SCAN's changes of energy in a larger supercell of 168 atoms", "program": "VASP 6.6.1, with our DFT code for the band gap and the permittivities, and pydefect 0.10.1 for the correction", "known_error": "This sort of defect wasn't checked systematically, but donors' levels deeper than 0.1 eV were 0.3 eV from measured ones on average, and anion vacancies' 0.5 eV; those tests had no larger supercell and no relaxation in the hybrid. This method failed a later check on impurities of many sorts, though it would have passed without the cases in Ge. It missed 11 of 52 measured levels, and we allowed at most a fifth. With each missed one put at a band edge, it was off by 17% of the gap on average, and a guess of mid-gap by 24%. That leaves out 54 more, which it hadn't settled or hadn't been run for. Of the 33 in hosts other than Ge it missed 2, and was off by 9%, against that guess's 24%."}, "notes": ["The search stops at a charge of +3, though the defect has more electrons to lose. So a level may be missing where the Fermi level is low.", "Each charge's spin was chosen at a k-point that splits degenerate levels, and in PBEsol unless another came close there, so a higher one may be the true one. Only its likeliest places were calculated, so a lower one may have been missed. Only the nearest neighbours are listed, so longer bonds may be left out.", "The remaining notes are on the crystal's structure and ground state.", "The gap in r²SCAN is typically 20 to 30% too narrow, by our tests."], "caution": "Some of these results are doubtful; see the notes after them.", "structure": {"cell": {"a": 7.606, "c": 2.906}, "sites": [["Si", "6h", 0.1755, 0.4061, 0.25], ["N", "2c", "1/3", "2/3", 0.25], ["N", "6h", 0.3303, 0.2991, 0.25]], "relaxed_in": "r²SCAN", "starting_structure": "a measured one from the Crystallography Open Database"}, "values": {"host_band_gap_eV": 5.77, "stable_charges": [3, 2, 1, 0, -1, -3], "further_charges_may_be_stable": true, "transition_levels": [{"charges": "+3/+2", "above_valence_band_eV": 0.38, "below_conduction_band_eV": 5.39}, {"charges": "+2/+1", "above_valence_band_eV": 1.42, "below_conduction_band_eV": 4.35}, {"charges": "+1/0", "above_valence_band_eV": 2.15, "below_conduction_band_eV": 3.62}, {"charges": "0/-1", "above_valence_band_eV": 3.12, "below_conduction_band_eV": 2.65}, {"charges": "-1/-3", "above_valence_band_eV": 4.35, "below_conduction_band_eV": 1.42}], "capture_of_a_carrier": {"charge_before": -1, "captures": "hole", "zero_phonon_line_eV": 3.12, "relaxation_energy_eV": 0.91, "mean_phonon_energy_meV": 73, "huang_rhys_factor": 12.4, "classical_barrier_to_nonradiative_capture_eV": 1.35, "emission_peak_if_radiative_eV": 2.21, "emission_width_at_300_K_eV": 0.64}}, "ground_state": {"method": "r²SCAN", "program": "our DFT code", "energy_above_hull_meV_per_atom": 0, "magnetic_order": "none"}, "notes_on_the_results": {"notes": ["Charges from +3 to −3 were calculated, in a supercell of 84 atoms whose images lie 9.6 Å apart. There, at one mean-value k-point, away from Γ, VASP relaxed 22 defect structures with PBEsol, and then, with r²SCAN, the best at each charge that the defect held. A relaxation stops, often at its first step in the second functional, once it is predicted to gain under 4 meV more in the first or 8 meV in the second, and that gain is counted. One that runs out of steps may have up to 50 meV left. The size correction (after Kumagai and Oba) uses a static permittivity of 7.7.", "VASP then relaxed the perfect cell and seven of the defect's structures in HSE06, on the same lattice. The perfect cell's atoms hardly moved. The valence-band top is the perfect cell's highest level, moved by r²SCAN's step from its k-point to the true top, and the gap of 5.8 eV is HSE06's by our DFT code.", "With r²SCAN, VASP also relaxed the states that are stable or nearly so in a larger supercell, of 168 atoms whose images lie 13.2 Å apart, and corrected them likewise. That changed their energies by +0.03 eV at +3, +0.02 eV at +2, −0.01 eV at +1, +0.02 eV at 0, +0.02 eV at −1, +0.05 eV at −2 and +0.13 eV at −3. HSE06 wasn't run in that cell, and its energies at those charges are given the same changes.", "As the Fermi level rises through the gap, the defect's charge goes from +3 to +2, then +1, then 0, then −1, then −3. (+3/+2) lies 0.38 eV above the valence-band top and 5.39 eV below the conduction-band bottom. (+2/+1) lies 1.42 eV above the valence-band top and 4.35 eV below the conduction-band bottom. (+1/0) lies 2.15 eV above the valence-band top and 3.62 eV below the conduction-band bottom. (0/−1) lies 3.12 eV above the valence-band top and 2.65 eV below the conduction-band bottom. (−1/−3) lies 4.35 eV above the valence-band top and 1.42 eV below the conduction-band bottom. It takes more than one electron at once, but there the charge −2 lies 0.09 eV higher, so near that a negative U isn't shown.", "Counting from the valence-band top, the study from r²SCAN's energies, in the same gap, has (+2/+1) at 1.59 eV; (+1/0) at 2.18 eV; (0/−1) at 3.21 eV; (−1/−2) at 4.36 eV; (−2/−3) at 4.36 eV.", "At a charge of −3, it has 3 Si at 2.24 to 2.35 Å and 2 N at 2.68 to 2.72 Å. At a charge of −1, it has 1 N at 1.98 Å and 1 Si at 2.26 Å. At a charge of 0, with one unpaired electron and 71% of the atoms' spin on one P, it has 1 N at 1.90 Å and 1 Si at 2.31 Å. At a charge of +1, it has 6 N at 2.46 to 2.54 Å and 6 Si at 2.81 to 2.86 Å. At a charge of +2, with one unpaired electron and 66% of the atoms' spin on one P, it has 6 N at 2.39 to 2.46 Å and 6 Si at 2.82 to 2.88 Å.", "The defect's own relaxation in HSE06 gained 0.62 eV at +3, 0.01 eV at +2, 0.00 eV at +1, 0.01 eV at 0, 0.02 eV at −1, 0.01 eV at −2 and 0.02 eV at −3.", "At a charge of −1 the defect can capture a hole from the valence-band top, which frees 3.12 eV. The atoms then move, by 2.0 amu^½ Å in mass-weighted distance, and give 0.91 eV to phonons, so the emission peaks at 2.21 eV. Of that relaxation, 0.25 eV is the correction for the cell's size, mostly for the ions' polarisation beyond it. The motion and its forces are only those within the cell. By the forces that set off that motion, the phonons' mean energy is 73 meV, and so the Huang–Rhys factor is 12. That makes the band 0.61 eV wide at half its height in the cold, and 0.64 eV at 300 K. The two states' parabolas cross 1.4 eV up, which is the classical barrier to capture without light. Any error in HSE06's gap passes into these energies. Stiff modes rule the phonons' mean energy, so the Huang–Rhys factor is a lower bound. In our one test, HSE06 put the emission of C in GaN 0.6 eV too low.", "In the study in r²SCAN, the last hole at a charge of +3 is bound hardly more deeply, if at all, than one that traps itself in the perfect crystal, which gains 0.16 eV with its self-interaction avoided. So it may belong or pass to the host, and that charge may not be stable. HSE06 often makes so wide a gap too narrow, by a few tenths of an eV or, in the widest, by over 2 eV, so levels may lie further from one edge or both than is given, and one just inside the true gap may be missed.", "The functionals r²SCAN and HSE06 agree that this defect can turn positive (a donor level) or negative (an acceptor level), but not on its charges: in r²SCAN it is stable at a charge of +2, +1, 0, −1, −2 and −3; in HSE06 at +3, +2, +1, 0, −1 and −3. A level counts here however deep it is, and needn't dope the crystal. Further charges may be stable in HSE06. Of the levels that can be compared, (+2/+1) differs most: r²SCAN and HSE06 put it 28% and 25% of the way up their gaps, and differ by 3% of the gap. These results aren't independent: the hybrid starts from r²SCAN's structures and spins and tries no other charge, and r²SCAN takes HSE06's band edges. The defect wasn't calculated in DD-RSH-CAM.", "Across a series of dopants between the atoms in this crystal, r²SCAN, HSE06 and DD-RSH-CAM mostly agree on the trend of the levels that all three give as values. Among 9 dopants, 57 pairs of those levels have the same charges and lie at least 5% of the gap apart in some functional, and all three put 56 of these pairs in the same order. That leaves out any level that one of them doesn't settle, on which they may agree less. On whether a dopant can turn positive, negative, both or neither anywhere in the gap, they agree for 9 of the 9 whose stable charges all three give."]}, "run_times": {"this_property": ["Our DFT code, r²SCAN single point (14 atoms, 72 k-points): 5 s on 4 vCPUs (AMD EPYC).", "Our DFT code, HSE06 single point with band energies (14 atoms, 63 k-points, bands at 6 k-points): 34 s on 16 vCPUs (AMD EPYC).", "Our DFT code, r²SCAN single point with band energies (14 atoms, 160 k-points, bands at 4 k-points): 6 s on 4 vCPUs (AMD EPYC).", "Our DFT code, r²SCAN DFPT Γ-point phonons, permittivity and Born charges with their ground state (14 atoms, 72 k-points, further k-points of its own for the field's response): 18 s on 16 vCPUs (AMD EPYC).", "pydefect, finite-size charge corrections, 39 runs: 2 to 4 s each on 4 vCPUs, summing to 93 s.", "Its runs, timed or not, include those on the perfect crystal, and the semilocal search for the defect's structures."]}}